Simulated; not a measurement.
{"formula": "MgZnS2", "space_group": "P-4m2", "property": "Seebeck coefficient against doping and temperature", "of": {"carriers": "electrons"}, "method": {"name": "Boltzmann equation at a constant relaxation time, on r²SCAN's bands with spin–orbit coupling", "program": "The DFT code and BoltzTraP2 26.3.1"}, "notes": ["BoltzTraP2 interpolated the bands from 238 k-points that symmetry leaves distinct, and misses further points near the edges by about 1 meV.", "Each mass is that of one parabolic band with as many electrons and the same conductivity or Seebeck coefficient.", "The values without an axis are for grains of all orientations side by side.", "While one sign of carrier conducts, the coefficient depends on how the relaxation time changes with energy, and not on its length. The second set of values has scattering in proportion to the density of states, which in doped crystals missed measurements by more, nearly always falling short, and sometimes had the wrong sign.", "The highest power factor is sought among the dopings of 10¹⁷ to 10²¹ per cm³ that give the coefficient the carriers' own sign, and leave the Fermi level within 0.5 eV of the gap.", "Doping only moves the Fermi level in the static crystal's bands, which is crude at 10²¹ per cm³. Phonon drag and polarons are left out, and whether the crystal can be so doped or so heated isn't calculated.", "The remaining notes are on the crystal's structure and ground state.", "The gap in r²SCAN is typically 20 to 30% too narrow, by our tests."], "caution": "Some of these results are doubtful; see the notes after them.", "structure": {"cell": {"a": 3.901, "c": 5.545}, "sites": [["Mg", "1a", 0, 0, 0], ["Zn", "1c", 0.5, 0.5, 0.5], ["S", "2g", 0, 0.5, 0.2626]], "relaxed_in": "r²SCAN", "starting_structure": "a calculated one from the Materials Project"}, "values": {"net_doping_per_cm3": [1e+18, 1e+19, 1e+20, 1e+21], "seebeck_coefficient_microvolt_per_K": {"300 K": [-310, -134, -36, null], "600 K": [-401, -211, -70, null], "900 K": [-456, -263, -103, null]}, "seebeck_coefficient_with_scattering_by_density_of_states_microvolt_per_K": {"300 K": [-261, -95, -16, null], "600 K": [-348, -162, -35, null], "900 K": [-400, -208, -55, null]}, "seebeck_coefficient_by_axis_microvolt_per_K": {"a": {"300 K": [-310, -133, -35, null], "600 K": [-401, -211, -70, null], "900 K": [-456, -262, -103, null]}, "c": {"300 K": [-311, -134, -36, null], "600 K": [-401, -212, -71, null], "900 K": [-457, -264, -104, null]}}, "conductivity_over_relaxation_time_1e18_per_ohm_m_s": {"300 K": [0.11, 1.1, 9.4, null], "600 K": [0.11, 1.1, 9.2, null], "900 K": [0.1, 1.0, 8.9, null]}, "conductivity_over_relaxation_time_by_axis_1e18_per_ohm_m_s": {"a": {"300 K": [0.12, 1.1, 9.6, null], "600 K": [0.11, 1.1, 9.3, null], "900 K": [0.1, 1.0, 9.0, null]}, "c": {"300 K": [0.11, 1.1, 9.0, null], "600 K": [0.1, 1.0, 8.8, null], "900 K": [0.098, 0.96, 8.6, null]}}, "fermi_level_above_the_conduction_band_bottom_eV": {"300 K": [-0.02, 0.06, 0.29, null], "600 K": [-0.11, 0.03, 0.28, null], "900 K": [-0.22, -0.02, 0.27, null]}, "conductivity_mass_in_electron_masses": {"300 K": [0.25, 0.25, 0.3, null], "600 K": [0.26, 0.27, 0.31, null], "900 K": [0.28, 0.28, 0.32, null]}, "seebeck_mass_in_electron_masses": {"300 K": [0.24, 0.24, 0.26, null], "600 K": [0.24, 0.25, 0.26, null], "900 K": [0.25, 0.25, 0.27, null]}, "highest_power_factor_over_relaxation_time_1e10_W_per_m_K2_s": {"300 K": 2.0, "600 K": 5.4, "900 K": 9.8}, "doping_at_that_power_factor_per_cm3": {"300 K": 1e+19, "600 K": 3e+19, "900 K": 6e+19}, "seebeck_coefficient_at_that_power_factor_microvolt_per_K": {"300 K": -131, "600 K": -134, "900 K": -134}, "gap_of_these_bands_eV": 3.2}, "ground_state": {"method": "r²SCAN", "program": "dft", "energy_above_hull_meV_per_atom": 31, "magnetic_order": "none"}, "notes_on_the_results": {"notes": ["The bands have a gap of 3.20 eV, against a gap of 3.23 eV without spin–orbit coupling.", "Within 0.3 eV of their bottom, the conduction bands have minima at Γ (one valley).", "A null Seebeck coefficient at one doping is where the Fermi level would lie over 0.5 eV beyond the gap, which wasn't calculated."], "on_the_method": {"known_error": "In our only tests with gaps over 1 eV in r²SCAN, on three oxides and TiCoSb, whose gaps reach 2.2 eV, it fell short of all 14 measured coefficients, typically by a third."}}, "run_times": {"this_property": ["r²SCAN+SOC single point with band energies, 2 runs (4 atoms, 96 k-points): 18 s (bands at 60 k-points) and 28 s (bands at 92 k-points) on 4 vCPUs (AMD EPYC).", "r²SCAN+SOC single point with band energies (4 atoms, 96 k-points, bands at 110 k-points): 10 s on 16 vCPUs (AMD EPYC).", "BoltzTraP2, band interpolation and Boltzmann transport (4 atoms, 12 bands, 238 irreducible k-points): 6 s on 4 vCPUs (AMD EPYC).", "BoltzTraP2, band interpolation and search for valleys (4 atoms, 12 bands, 238 irreducible k-points): 3 s on 4 vCPUs (AMD EPYC).", "Together these used 6.3 vCPU-minutes."]}}